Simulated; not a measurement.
{"formula": "BaSnO3", "space_group": "Pm-3m", "property": "a calculation that gave no result", "of": {"calculation": "a search for hops in a learned potential", "settings": {"ion": "O", "by": "interstitial"}}, "method": {"name": "a search for hops in a learned potential, for the crystal as relaxed in r²SCAN", "program": "UPET 0.3.1, and the DFT code"}, "notes": ["The remaining notes are on the crystal's structure and ground state.", "The gap of an oxide of Zn, Cd, In or tetravalent Sn in r²SCAN is often half the real one."], "structure": {"cell": {"a": 4.131}, "sites": [["Ba", "1a", 0, 0, 0], ["Sn", "1b", 0.5, 0.5, 0.5], ["O", "3c", 0, 0.5, 0.5]], "relaxed_in": "r²SCAN", "starting_structure": "a calculated one from the Open Quantum Materials Database"}, "ground_state": {"method": "r²SCAN", "program": "dft", "energy_above_hull_meV_per_atom": 0, "magnetic_order": "none"}, "notes_on_the_results": {"notes": ["No barrier is given for interstitial O, since the learned potential PET-MAD lets the extra O bond to another, as a neutral atom would and an ion wouldn't, so it may have missed the ion's own hops. So DFT had no sound path to calculate. The search ran in the learned potential PET-MAD, in a supercell of 80 atoms that repeats every 11.7 Å, with the crystal's lattice held. The interstitial and its saddles were then relaxed again in a cell of 320 atoms (16.5 Å), whose energies are given. The potential has no notion of charge. The interstitial is at (0.09, 0.35, 0.50), with 1 Sn at 2.01 Å and 1 O at 1.44 Å. Energies are counted from the interstitial's lowest form. The lowest hops are one of 0.73 Å along ⟨210⟩, with its saddle at 0.62 eV; one of 3.19 Å, at 1.03 eV; one of 2.76 Å, at 1.03 eV; another of 3.19 Å, at 1.04 eV; another of 3.19 Å, at 1.04 eV. Of 12 candidate hops, 10 were followed to a saddle. The search dropped 1 of the 12 beforehand, for lying over about 5 eV halfway or for sliding to another resting place. As the potential relaxes them, without DFT, the hops that it followed to a saddle cross the crystal in all three directions at 1.03 eV. That figure doesn't count as a value. As the potential relaxes it, a form of the interstitial has equivalent places 0.7 Å apart, which the search counts as one. No saddle was sought for the step between them, so if the path needs that step, the barrier may be higher. Every barrier, place, length and energy here, but the perfect crystal's, comes from structures that the learned potential relaxed and DFT didn't. In the supercell the potential has 1.01 eV for the saddle that limits its own easiest path, and on the same structures, with no atom moved, a second potential, PET-OMat, has 0.82 eV.", "The remaining notes are on the crystal's structure and ground state.", "The crystal's relaxation began in space group I4/mcm with 10 atoms in the primitive cell, and ended within 0.03 Å of the higher symmetry of space group Pm-3m."]}, "run_times": {"this_calculation": ["The learned potential PET-MAD, relaxations and nudged elastic bands for an interstitial's hops, then single points of the smaller cell in PET-OMat (81 atoms, at least 10 paths, minima and saddles relaxed again with 321 atoms): 3.2 h on 16 vCPUs (AMD EPYC)."]}}